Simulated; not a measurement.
{"formula": "Sr3Mg3Zn8", "space_group": "Immm", "property": "optical response and colour of a metal", "method": {"name": "r²SCAN", "program": "dft", "known_error": "In our tests on 21 metals, its reflectance near 633 nm missed the measured one by 4 percentage points in the median, but by 19 to 28 in copper, TiN and AuAl₂, and in an earlier test by 38 in VN."}, "notes": ["The spectrum is that of independent particles, without local fields or spin–orbit coupling. The free electrons' damping isn't calculated, but taken as 0.1 eV. The transitions between bands are smeared by 0.1 eV, and their lifetimes, which would smooth peaks and dips, are left out.", "A reflectance is a flat surface's at normal incidence, and the colour is that of its mirror reflection in daylight. They and ε are means over polarisations. The film is free-standing and has that mean ε, and the sunlight is AM1.5G. The sphere is far smaller than the wavelength, and a value for a range is a mean over photon energy.", "The lowest plasmon is taken as the first energy at which ε₁ rises through zero with an ε₂ under 2, or under 5 if that zero is sharp. The strongest peak of energy loss can lie far higher. Over 8 eV ε₁ often grazes zero, so the plasmon can be many eV wide, and another zero could have counted. Its energy hasn't been tested against measurement."], "values": {"unscreened_plasma_energy_of_free_electrons_eV": 3.88, "least_unscreened_plasma_energy_over_polarisations_eV": 3.46, "polarisation_of_plasmon_and_onset": "along a", "lowest_plasmon_eV": 11.0, "interband_onset_eV": null, "reflectance_percent": {"450 nm": 64, "550 nm": 70, "633 nm": 74, "650 nm": 74}, "permittivity_at_633_nm": {"ε1": -17, "ε2": 16}, "interband_ε2": {"0.5 eV": 87, "0.75 eV": 59, "1 eV": 47, "1.25 eV": 45, "1.5 eV": 29, "2 eV": 15, "3 eV": 8.6, "5 eV": 3.2}, "plasmonic_quality_−ε1/ε2_at_633_nm": 1.0, "colour_CIELAB": {"L*": 87, "a*": 0, "b*": 5, "C*": 5}, "sunlight_absorbed_by_an_opaque_piece_percent": 28, "daylight_through_a_10_nm_film_percent": 28, "width_of_hyperbolic_range_eV": 0.0, "absorption_of_a_small_sphere_in_water_um2_per_um3": {"400 to 700 nm": 19, "700 to 1350 nm": 3.2}, "mean_interband_ε2_from_800_to_2500_nm": 50}, "structure": {"cell": {"a": 4.632, "b": 9.346, "c": 14.131}, "sites": [["Sr", "2a", 0, 0, 0], ["Sr", "4i", 0, 0, 0.2964], ["Mg", "2d", 0.5, 0, 0.5], ["Mg", "4h", 0, 0.2042, 0.5], ["Zn", "8l", 0, 0.2739, 0.1439], ["Zn", "8l", 0, 0.3574, 0.3314]], "relaxed_in": "r²SCAN", "starting_structure": "a calculated one from the Alexandria database"}, "ground_state": {"method": "r²SCAN", "program": "dft", "energy_above_hull_meV_per_atom": 11, "magnetic_order": "none"}, "notes_on_the_results": {"notes": ["The free electrons' plasma energy is 3.88 eV (4.5 along a, 3.6 along b and 3.5 along c). The plasmon is given for light polarised along a, where the crystal conducts best. With the transitions between bands, the lowest plasmon lies at 11.00 eV, where that polarisation's ε₁ rises through zero and ε₂, with the free electrons' part, is 0.49.", "For light polarised along a, the ε₂ of the transitions between bands is already over 1 at 0.3 eV, the lowest energy that is looked at, so no onset is given. A clear window, in which it stays under 1 just above the plasmon, is looked for only where the plasmon lies under 5 eV.", "At 633 nm, depending on the polarisation, it reflects 73% along a, 73% along b and 75% along c, a contrast of 2 points.", "The absorption of a small sphere of it in water has no strong, clear peak between 0.5 and 5 eV, but rises to 164 μm² per μm³ by 5 eV. The sphere's plasmon needs ε₁ near −3.5 and a small ε₂.", "From 1.00 eV to 1.26 eV, ε₁ is negative for one polarisation and positive for another. But to count as hyperbolic it has to be larger in size than ε₂ in both, and no such range is 0.05 eV wide. Within that stretch it comes nearest at 1.16 eV, where ε is −31 + 43i along a, −25 + 54i along b and 10 + 45i along c."]}, "run_times": {"this_property": ["r²SCAN single point with independent-particle optics (14 atoms, 225 k-points, 182 bands, k·p interpolation between the k-points): 4.2 min on 4 vCPUs (AMD EPYC)."]}}